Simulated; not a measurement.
{"fragment": "MoOBr", "formula": "MoOBr", "covered_by": "O*, 16 in the cell, or 11.8 a nm²", "face": "Mo₃Si(110)", "about": "Part of a network of reactions for the thermal atomic layer deposition of Mo3Si on itself. The slab was cut from the crystal at rev-vdW-DF2's lattice (a = 4.891 Å), and is 6.7 Å thick, with its lowest 44% of atoms held and Si outermost. In rev-vdW-DF2 it had the lowest surface energy of 15 endings of 5 low-index faces that aren't polar, each in its smallest cell, at chemical potentials midway between those of the film's equilibria with its two neighbouring solids. In rev-vdW-DF2's tests of this slab with Cl, CO and an adatom, a finer k-mesh than the energies' moved an energy of adsorption by up to 0.008 eV (0.5%), a wider cell (where the site was the same) by 0.005 eV (0.3%), and more held layers by 0.05 eV (3.1%), where the percentages are of those energies' mean size.", "method": "Plane-wave PAW DFT in our DFT code. rev-vdW-DF2 made the structures and vibrations, from starts that learned potentials proposed, and r²SCAN+rVV10, optB88-vdW and RPBE are single points on those structures. optB88-vdW is close kin to rev-vdW-DF2, so their agreement shows little. RPBE has no dispersion, so it binds large fragments too weakly, to the slab and to each other. A star marks what is adsorbed. Energies are electronic, with no zero-point energy unless they say so. PET-MAD ran with D3 dispersion. The slab is Mo48Si24, with its lowest 32 atoms held, in a cell of 1.35 nm² by 22.5 Å, with a dipole correction. Its k-mesh is 2×2 shifted for structures and 3×3 shifted for energies, which are extrapolated from a Gaussian smearing of 0.2 eV. Each energy had a search for lower electronic states. rev-vdW-DF2's also tested for a magnet, and the other methods have spin only where it found one. In a bond or a structure the slab's atoms are marked (s) and the layer's (l), and z is from the slab's highest atom under the layer alone. Atoms count as bonded within 1.22 times the sum of their covalent radii plus 0.1 Å, and hollows of different stacking aren't told apart. Wavenumbers are with the slab held still, so by the reduced mass the stretch of a bond to one of its atoms is too low, by up to about half where that atom is much the lighter. The layer is held still too, so the stretch of a heavy atom's bond to one of its light atoms can be several times too low. The layer's copies are spectators, and whatever the equation names is added to them. Every structure has that same count, which stay whole on the slab but are arranged anew, and its energy is taken against the layer alone, as its own search arranged it, which needn't be the lowest way. What is added can squeeze the spectators into the rest of a small cell, which can cost more than on a wide face at this coverage. Only a metal atom that is added, bare or in a complex, may bond to spectators, and not if one of its ligands is their like. Any other bond to one counts as another species, and so as another step. Whether such a layer would form, or last at a process's temperature, isn't tested here.", "the_layer_alone_in_rev-vdW-DF2": {"copies_by_their_bonds": {"O to 2 Mo and 1 Si": 14, "O to 2 Si": 2}, "it_rebuilds_the_face": "It moves atoms of the slab by up to about 1.1 Å."}, "known_errors": ["Against 9 binding energies of H, O and small molecules on Ru, Rh and Ir, derived from measurements, the mean absolute error was 0.33 eV (29% of the mean size) in rev-vdW-DF2, 0.49 (43%) in r²SCAN+rVV10, 0.33 (29%) in optB88-vdW and 0.29 (25%) in RPBE. In rev-vdW-DF2, all of them were too strong. RPBE's error is mostly that of NH₃ and two alkanes, which it binds too weakly or not at all. In rev-vdW-DF2, 7 differences between them of over 0.2 eV (0.61 on average) were 25% off, and 100% had the right sign. So rev-vdW-DF2 missed our pass mark (0.2 eV and 25%, with differences under 50% off and 85% right in sign). Trends between faces are barely tested. No measured case had a halogen, a precursor or a large ligand, or was on Mo or a compound.", "In all 26 whole reactions that were checked against tabulated enthalpies (of metal halides, carbonyls and RuO₄), all four methods put the way from the gaseous precursor to the film too far uphill, by a mean 1.6 to 1.9 eV a molecule (47% to 57% of the mean size). Their spread doesn't show this error, and how it's shared among the steps is unknown.", "That check is of clean faces. Among spectators only two values were checked, water's binding among O on Ru and CO's barrier to burning among O on Rh (with 0.44 of a layer, against the measured 0.5), and the mean absolute error was 0.18 eV (20% of the mean size) in rev-vdW-DF2, 0.33 (37%) in r²SCAN+rVV10, 0.18 (21%) in optB88-vdW and 0.27 (30%) in RPBE. These are too few for a pass.", "A lower arrangement may exist. A fragment that is no step's reactant has seldom had such a start.", "Of 161 random states and tops on covered faces, a search twice as long from another seed found one lower by over 0.1 eV for 29 (18%), by 1.12 eV at most, and only a higher one for 25. It found one for 1 of the 2 that had none.", "In 14 random cases with no spin in the narrower cells, VASP's r²SCAN+rVV10 gave the saddles' heights over their two ends within 0.008 eV of this program's on average (1.0% of their mean size), and 0.04 eV at worst."], "search": "The learned potential PET-MAD relaxed 120 starts, and then 64 changes to the lowest. Some were set aside, as it bonded to a spectator (60 starts). Another learned potential relaxed the lowest again. DFT relaxed 5 of the proposed structures.", "reaction": "MoOBr(g) → MoOBr*", "its_energy_eV": {"covered": {"rev-vdW-DF2": -4.69, "r²SCAN+rVV10": -4.85, "optB88-vdW": -4.66, "RPBE": -3.06, "range": "1.79 eV, 41% of their mean size (0.19 eV without RPBE)", "signs": "agree"}, "clean": {"rev-vdW-DF2": -5.27, "r²SCAN+rVV10": -5.16, "optB88-vdW": -5.16, "RPBE": -3.97}}, "rise_from_the_clean_face_eV": {"rev-vdW-DF2": 0.58, "r²SCAN+rVV10": 0.31, "optB88-vdW": 0.51, "RPBE": 0.92, "range": "0.61 eV, 105% of their mean size (0.27 eV without RPBE)", "signs": "agree"}, "in_rev-vdW-DF2": {"bonded": "Mo to 3 Mo and 3 Si; O to 1 Mo and 1 Si", "bonded_on_the_clean_face": "Mo to 3 Mo and 2 Si; O to 1 Mo and 1 Si", "bonds_to_the_slab_Å": {"Mo1–Si(s)": [2.35, 2.4, 2.9], "Mo1–Mo(s)": [2.83, 2.95, 3.01], "O3–Si(s)": [1.67], "O3–Mo(s)": [2.29]}, "own_bonds_Å": {"Mo1–Br2": 2.4, "Mo1–O3": 2.02}, "bader_charge_e": -0.96, "bader_charges_e": {"Mo1": 0.73, "Br2": -0.37, "O3": -1.32}, "work_function_eV": {"the_layer_alone": 5.89, "with_it": 5.82}, "wavenumbers_cm-1": "33 42 103 183 241 258 286 501 636", "to_the_nearest_spectators_Å": ["O3–O(l) 2.83", "O3–O(l) 2.98", "Mo1–O(l) 3.12"], "structure_Å": "Mo1 0.00 0.00 0.56; Br2 -0.11 1.14 2.68; O3 0.01 -2.01 0.67; Mo(s) -0.74 0.89 -2.14; Mo(s) 1.28 -0.47 -2.12; Mo(s) -1.27 -1.79 -1.22; Si(s) 1.33 1.70 -0.47; Si(s) -2.27 0.26 -0.01; Si(s) 1.10 -2.45 -0.51; O(l) 2.52 -3.09 -0.03; O(l) -1.33 -4.67 0.49; O(l) -2.81 -1.31 0.20"}, "notes_on_the_results": {"doubts": ["MoOBr*, with the layer, moves an atom of the slab by about 1.07 Å, so it doesn't simply lie on the face as that was cut."]}, "run_times": ["a search for a fragment's layers with the learned potential PET-MAD (104 atoms): 3,660 s on 16 vCPUs (AMD EPYC).", "anneals by molecular dynamics, and relaxations with a learned potential, and not DFT (88 atoms): 90 s on one shared H100.", "relaxations with a learned potential, and not DFT, 2 runs (88 to 91 atoms): 1 to 2 s each on one shared H100.", "rev-vdW-DF2 relaxation of a slab in our DFT code, 10 runs (88 to 91 atoms): 62 to 624 s each on 16 vCPUs (AMD EPYC, Intel Xeon).", "rev-vdW-DF2 single point on a slab in our DFT code, with a search for lower electronic states, 3 runs (88 to 91 atoms): 33 to 1,064 s each on 16 vCPUs (AMD EPYC, Intel Xeon).", "a search for a fragment's poses with the learned potential PET-MAD (75 atoms): 436 s on 16 vCPUs (AMD EPYC).", "a search for a fragment's poses among spectators with the learned potential PET-MAD (91 atoms): 1,333 s on 16 vCPUs (Intel Xeon).", "r²SCAN+rVV10 single point on a slab in our DFT code, with a search for lower electronic states, 2 runs (88 to 91 atoms): 220 to 438 s each on 16 vCPUs (AMD EPYC, Intel Xeon).", "optB88-vdW single point on a slab in our DFT code, with a search for lower electronic states, 2 runs (88 to 91 atoms): 63 to 78 s each on 16 vCPUs (AMD EPYC).", "RPBE single point on a slab in our DFT code, with a search for lower electronic states, 2 runs (88 to 91 atoms): 48 to 64 s each on 16 vCPUs (AMD EPYC).", "rev-vdW-DF2 force constants of an adsorbate by finite differences in our DFT code (91 atoms): 581 s on 16 vCPUs (AMD EPYC)."]}